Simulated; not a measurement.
{"formula": "K2Cu2ThS4", "space_group": "C2/m", "property": "refractive index and optical absorption", "method": {"name": "r²SCAN by independent particles, moved to HSE06's gap, without excitons, local fields, phonons or spin–orbit coupling", "program": "dft", "known_error": "In our tests on 54 crystals with direct gaps over 1.2 eV, it missed the refractive index measured below the gap by 3% on average, while Abbe numbers were about a quarter too high, and absorption near the edge was often only half the measured."}, "notes": ["The onsets share the error of HSE06's gap. In our tests on 80 compounds of Cu or Ag, HSE06 missed the measured gap by 0.35 eV on average, and was usually too narrow.", "The remaining notes are on the crystal's structure and ground state.", "r²SCAN puts Cu's and Ag's filled d levels too high, so such a compound's gap is typically 0.6 to 1.1 eV too narrow, and can close."], "caution": "Some of these results are doubtful; see the notes after them.", "structure": {"cell": {"a": 14.533, "b": 4.013, "c": 7.617, "beta": 110.18}, "sites": [["K", "4i", 0.1378, 0, 0.566], ["Cu", "4i", 0.3185, 0, 0.012], ["Th", "2a", 0, 0, 0], ["S", "4i", 0.2028, 0, 0.1728], ["S", "4i", 0.4767, 0, 0.2376]], "relaxed_in": "r²SCAN", "starting_structure": "a measured one from the Crystallography Open Database"}, "values": {"refractive_index_at_long_wavelengths": 2.32, "electronic_permittivity": 5.4, "refractive_index_at_589_nm": 2.49, "refractive_index_at_589_nm_by_polarisation": {"perpendicular to the ab plane": 2.31, "along b": 2.52, "along a": 2.63}, "birefringence_at_long_wavelengths": 0.227, "birefringence_at_589_nm": 0.314, "abbe_number": null, "onset_of_direct_absorption_at_1_per_μm_eV": 2.43, "onset_above_band_gap_eV": 0.47, "onset_of_direct_absorption_at_10_per_μm_eV": 3.47, "direct_absorption_at_589_nm_per_μm": 0.24, "efficiency_of_an_ideal_solar_cell_0.5_μm_thick_by_direct_absorption_percent": 11.6}, "measured": ["The measured optical gap is 2.17 eV, at an unstated temperature, by optical spectroscopy, taken here to be of the form with space group C2/m (Selby et al., Inorganic Chemistry, 2005).", "A measured optical gap includes the effect of vibrations, which usually narrow it, by as much as 1 eV in the widest gaps. The exciton's binding lowers it too, and only some calculations include that. It can lie above a calculated one where the gap is indirect or forbidden, or where it is read from a Tauc plot, which depends on the kind of transition that is assumed."], "ground_state": {"method": "r²SCAN", "program": "dft", "energy_above_hull_meV_per_atom": 1, "magnetic_order": "none"}, "notes_on_the_results": {"notes": ["Every transition is moved up by 0.66 eV, which makes the least direct gap 1.95 eV, as in HSE06. That is also its band gap.", "The transition across r²SCAN's least direct gap, at Γ, is weak: its Kane energy 2|p|²/m is 0.05 eV, as a mean over polarisations. The first transition at that point whose mean Kane energy is 1 eV or more lies 2.58 eV higher.", "Direct absorption that is under 1 per μm, but can still matter in a thick piece, begins at the least direct gap of 1.95 eV.", "Some polarisation reaches 1 per μm at 2.35 eV, and at 2.90 eV all of them do, a spread of 0.55 eV. The first polarisation lies nearly perpendicular to the bc plane and the last along b, 90° apart. In between, the strongest absorption falls back to 1.9 per μm, at 2.64 eV.", "Up to 9 eV, the mean ε₂, smoothed, has peaks of 5.9 at 4.4 eV, 6.9 at 7.1 eV and 6.4 at 8.2 eV.", "Light of 589 nm lies above the direct gap, so the index there is the real part of a complex one, which we haven't tested and which can change fast with the wavelength. The mean index rises by 0.1369 from 656 to 486 nm, for an Abbe number of 10.9, which doesn't count, since the crystal absorbs at or near those wavelengths.", "Sunlight (AM1.5G) offers 15.7 mA/cm² above the band gap of 1.95 eV, of which a film 500 nm thick on a mirror, with no reflection at its front, absorbs 7.7. With only the radiative loss of a perfect absorber with that gap, a film's efficiency would be 11.6%."]}, "run_times": {"this_property": ["HSE06 single point with band energies (9 atoms, 80 k-points, bands at 2 k-points): 35 s on 16 vCPUs (AMD EPYC).", "r²SCAN single point with independent-particle optics, 2 runs (9 atoms, 80 k-points): 16 s (1 k-point for the optics, 26 empty bands) and 16 min (52 empty bands) on 4 vCPUs.", "Together these used 73 vCPU-minutes."]}}